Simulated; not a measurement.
{"formula": "MgMn2F6", "space_group": "P4_2/mnm", "property": "infrared spectrum", "method": {"name": "r²SCAN+U (U = 1.7 eV on Mn), from the harmonic vibrations at Γ and the Born charges, with those charges from Berry phases, and with the electronic permittivity in HSE06", "program": "dft", "known_error": "In our tests of r²SCAN on 200 measured infrared and Raman lines of 41 crystals, half of the frequencies were within 1.6% and nine in ten within 7%, soft ones worst, but no intensity was compared with a measurement; none of those tests was on a magnet."}, "notes": ["In our tests HSE06's electronic permittivity was 5% below the measured one in MnO, and 7 to 25% below PBEsol+U's in four oxides.", "By symmetry, the optical modes are 4A1g + 2B1g + 4B2g + 6Eg, seen in Raman spectra alone; 4A2u + 8Eu, seen in infrared spectra alone; and A1u + 2A2g + 5B1u + B2u, seen in neither.", "Only a few kinds of bond are examined in naming a mode's motion, so it may also stretch others.", "The lines are at their harmonic, transverse frequencies. Stability away from Γ wasn't calculated. Intensities are areas, averaged over directions and for a mole of the formula as it's written. A relative one has the largest as 100, and is null where symmetry forbids the line. Brackets give the direction of the field that is absorbed. Only the main shares of the kinetic energy are given.", "The remaining notes are on the crystal's structure and ground state.", "In our tests on five chlorides and bromides, the gap in r²SCAN with a U was up to 1.5 eV too narrow. We have tested no fluoride, whose gap may be several eV too narrow.", "r²SCAN+U can choose the wrong magnetic order, or give one to a crystal that really has none."], "caution": "Some of these results are doubtful; see the notes after them.", "structure": {"cell": {"a": 4.803, "c": 9.665}, "sites": [["Mg", "2a", 0, 0, 0], ["Mn", "4e", 0, 0, 0.3338], ["F", "4f", 0.2934, 0.2934, 0], ["F", "8j", 0.3091, 0.3091, 0.3423]], "relaxed_in": "r²SCAN+U (U = 1.7 eV on Mn)", "starting_structure": "a guess, made by putting other elements into another crystal's structure, and relaxing or resizing it with learned potentials"}, "values": {"infrared_active_lines": 12, "strongest_line_cm-1": 412, "its_intensity_km_per_mol": 481, "total_intensity_km_per_mol": 2325, "highest_polar_longitudinal_frequency_cm-1": 546, "lines": [{"frequency_cm-1": 60, "symmetry": "B1g", "relative_intensity": null, "raman_active": true, "kinetic_energy": "F 100%"}, {"frequency_cm-1": 89, "symmetry": "Eg", "relative_intensity": null, "raman_active": true, "kinetic_energy": "Mn 83%, F 17%"}, {"frequency_cm-1": 109, "symmetry": "Eu (⊥ c)", "relative_intensity": 0, "raman_active": false, "kinetic_energy": "F 47%, Mn 33%, Mg 20%"}, {"frequency_cm-1": 111, "symmetry": "A2g", "relative_intensity": null, "raman_active": false, "kinetic_energy": "F 100%"}, {"frequency_cm-1": 135, "symmetry": "B1u", "relative_intensity": null, "raman_active": false, "kinetic_energy": "Mn 68%, F 25%"}, {"frequency_cm-1": 139, "symmetry": "A1u", "relative_intensity": null, "raman_active": false, "kinetic_energy": "F 100%"}, {"frequency_cm-1": 149, "symmetry": "Eg", "relative_intensity": null, "raman_active": true, "kinetic_energy": "F 84%, Mn 16%"}, {"frequency_cm-1": 158, "symmetry": "Eu (⊥ c)", "relative_intensity": 41, "raman_active": false, "kinetic_energy": "F 64%, Mn 35%"}, {"frequency_cm-1": 184, "symmetry": "Eu (⊥ c)", "relative_intensity": 39, "raman_active": false, "kinetic_energy": "F 79%, Mn 17%"}, {"frequency_cm-1": 194, "symmetry": "B2u", "relative_intensity": null, "raman_active": false, "kinetic_energy": "F 100%"}, {"frequency_cm-1": 203, "symmetry": "Eg", "relative_intensity": null, "raman_active": true, "kinetic_energy": "Mn 72%, F 28%"}, {"frequency_cm-1": 206, "symmetry": "B2g", "relative_intensity": null, "raman_active": true, "kinetic_energy": "Mn 65%, F 35%"}, {"frequency_cm-1": 228, "symmetry": "B1g", "relative_intensity": null, "raman_active": true, "kinetic_energy": "F 100%"}, {"frequency_cm-1": 242, "symmetry": "A1g", "relative_intensity": null, "raman_active": true, "kinetic_energy": "Mn 86%"}, {"frequency_cm-1": 245, "symmetry": "B1u", "relative_intensity": null, "raman_active": false, "kinetic_energy": "F 62%, Mg 31%"}, {"frequency_cm-1": 248, "symmetry": "A2g", "relative_intensity": null, "raman_active": false, "kinetic_energy": "F 100%"}, {"frequency_cm-1": 257, "symmetry": "Eg", "relative_intensity": null, "raman_active": true, "kinetic_energy": "F 100%", "motion": "stretches Mn–F"}, {"frequency_cm-1": 280, "symmetry": "Eu (⊥ c)", "relative_intensity": 6, "raman_active": false, "kinetic_energy": "F 55%, Mg 32%"}, {"frequency_cm-1": 282, "symmetry": "A2u (∥ c)", "relative_intensity": 88, "raman_active": false, "kinetic_energy": "Mn 55%, F 41%", "motion": "stretches Mn–F"}, {"frequency_cm-1": 303, "symmetry": "Eg", "relative_intensity": null, "raman_active": true, "kinetic_energy": "F 88%", "motion": "stretches Mn–F"}, {"frequency_cm-1": 316, "symmetry": "Eu (⊥ c)", "relative_intensity": 25, "raman_active": false, "kinetic_energy": "F 39%, Mn 33%, Mg 28%", "motion": "stretches Mn–F"}, {"frequency_cm-1": 321, "symmetry": "Eu (⊥ c)", "relative_intensity": 2, "raman_active": false, "kinetic_energy": "F 51%, Mg 28%, Mn 21%", "motion": "stretches Mn–F"}, {"frequency_cm-1": 336, "symmetry": "A2u (∥ c)", "relative_intensity": 25, "raman_active": false, "kinetic_energy": "F 90%", "motion": "stretches Mn–F"}, {"frequency_cm-1": 343, "symmetry": "A1g", "relative_intensity": null, "raman_active": true, "kinetic_energy": "F 89%", "motion": "stretches Mn–F"}, {"frequency_cm-1": 354, "symmetry": "B1u", "relative_intensity": null, "raman_active": false, "kinetic_energy": "F 73%, Mn 18%", "motion": "stretches Mn–F"}, {"frequency_cm-1": 356, "symmetry": "B2g", "relative_intensity": null, "raman_active": true, "kinetic_energy": "F 99%", "motion": "stretches Mg–F and Mn–F"}, {"frequency_cm-1": 360, "symmetry": "A1g", "relative_intensity": null, "raman_active": true, "kinetic_energy": "F 99%", "motion": "stretches Mn–F"}, {"frequency_cm-1": 361, "symmetry": "Eg", "relative_intensity": null, "raman_active": true, "kinetic_energy": "F 82%, Mn 18%", "motion": "stretches Mn–F"}, {"frequency_cm-1": 387, "symmetry": "B1u", "relative_intensity": null, "raman_active": false, "kinetic_energy": "F 97%", "motion": "stretches Mn–F"}, {"frequency_cm-1": 397, "symmetry": "A2u (∥ c)", "relative_intensity": 55, "raman_active": false, "kinetic_energy": "Mg 64%, F 36%", "motion": "stretches Mg–F"}, {"frequency_cm-1": 404, "symmetry": "Eu (⊥ c)", "relative_intensity": 96, "raman_active": false, "kinetic_energy": "F 60%, Mg 37%", "motion": "stretches Mg–F"}, {"frequency_cm-1": 412, "symmetry": "Eu (⊥ c)", "relative_intensity": 100, "raman_active": false, "kinetic_energy": "F 60%, Mg 39%", "motion": "stretches Mg–F"}, {"frequency_cm-1": 456, "symmetry": "B2g", "relative_intensity": null, "raman_active": true, "kinetic_energy": "F 67%, Mn 33%", "motion": "stretches Mn–F"}, {"frequency_cm-1": 459, "symmetry": "A1g", "relative_intensity": null, "raman_active": true, "kinetic_energy": "F 98%", "motion": "stretches Mn–F and Mg–F"}, {"frequency_cm-1": 474, "symmetry": "A2u (∥ c)", "relative_intensity": 5, "raman_active": false, "kinetic_energy": "F 87%", "motion": "stretches Mn–F and Mg–F"}, {"frequency_cm-1": 492, "symmetry": "B2g", "relative_intensity": null, "raman_active": true, "kinetic_energy": "F 100%", "motion": "stretches Mn–F"}, {"frequency_cm-1": 527, "symmetry": "B1u", "relative_intensity": null, "raman_active": false, "kinetic_energy": "Mg 52%, F 42%", "motion": "stretches Mg–F"}]}, "ground_state": {"method": "r²SCAN+U", "program": "dft", "energy_above_hull_meV_per_atom": 6, "magnetic_order": "antiferromagnetic"}, "notes_on_the_results": {"notes": ["The second strongest line, at 404 cm⁻¹, is 96% as strong as the strongest, so a small error could make them change places.", "The Born charges, as means over directions and each element's atoms, are 2.08 for Mg, 2.30 for Mn and −1.12 for F. A line's dipole needn't follow from the mean Born charges, since their principal values run from −1.51 to −0.73 for F."]}, "run_times": {"this_property": ["r²SCAN+U finite-difference Γ-point phonons with their ground state (18 atoms, 75 k-points, spin-polarised): 5.5 min on 16 vCPUs (Intel Xeon).", "r²SCAN+U single point with Berry-phase polarisation, 6 runs (18 atoms, 75 k-points, spin-polarised): 30 to 50 s each on 4 vCPUs (Intel Xeon), summing to 4.4 min.", "r²SCAN+U single point with Berry-phase polarisation, 7 runs (18 atoms, 75 k-points, spin-polarised): 6 to 30 s each on 16 vCPUs, summing to 2.4 min.", "HSE06 single point (18 atoms, 18 k-points, spin-polarised): 10 s on 16 vCPUs (AMD EPYC).", "HSE06 DFPT permittivity and Born charges with their ground state (18 atoms, 18 k-points, further k-points of its own for the field's response, spin-polarised): 6.9 min on 16 vCPUs (Intel Xeon).", "Together these used 4.3 vCPU-hours."]}}